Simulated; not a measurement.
{"formula": "UNbO5", "space_group": "P222_1", "property": "refractive index and optical absorption", "method": {"name": "r²SCAN+U by independent particles, moved to HSE06's gap, without excitons, local fields, phonons or spin–orbit coupling", "program": "dft", "known_error": "We have no test on magnets, and in our tests on 54 other crystals with direct gaps over 1.2 eV, it missed the refractive index measured below the gap by 3% on average."}, "notes": ["In a magnet one shift for all transitions is crude, and those within an ion's own shell, which colour many such crystals, are missing. With uranium, spin–orbit coupling could lower the edge by anything from almost nothing to about 1.2 eV, and no value from this spectrum is corrected for that. If p, d or f levels of uranium form a band edge, spin–orbit coupling mixes them, which can brighten a weak or forbidden transition, though not one that parity forbids, and can shrink the spread between polarisations. r²SCAN+U misplaces the f levels of uranium, so the transitions from or to them are unreliable.", "Spin–orbit coupling, which is left out, splits a partly filled f shell, and may change the gap and this spectrum markedly.", "The onsets share the error of HSE06's gap. We have no test on such magnets, and in our tests on four magnetic dioxides of actinides HSE06 missed the measured gap by 0.3 eV on average.", "The remaining notes are on the crystal's structure and ground state.", "The ground state's moments on uranium are the spins alone, without the orbital moments that spin–orbit coupling brings. The real moments on uranium, and their order, may be quite different, or they may vanish.", "In our tests on UO₂, CeO₂ and CeF₃, the gap in r²SCAN+U was about 1 to 3 eV too narrow (against the measured gaps in Chen and Kaltsoyannis, J. Phys. Chem. C 126, 11426, 2022; Lukens et al., Chemical Science, 2023; and Itoh et al., Journal of Luminescence, 2009).", "With spin–orbit coupling a gap in r²SCAN+U is usually too narrow, so it needn't be nearer the real one than the gap without.", "r²SCAN+U can choose the wrong magnetic order, or give one to a crystal that really has none."], "values": {"refractive_index_at_long_wavelengths": 2.17, "electronic_permittivity": 4.7, "refractive_index_at_589_nm": 2.24, "refractive_index_at_589_nm_by_polarisation": {"along a": 2.32, "along b": 2.18, "along c": 2.21}, "birefringence_at_long_wavelengths": 0.14, "birefringence_at_589_nm": 0.144, "abbe_number": 23, "onset_of_direct_absorption_at_1_per_μm_eV": 3.68, "onset_above_band_gap_eV": 0.56, "onset_of_direct_absorption_at_10_per_μm_eV": 4.56, "direct_absorption_at_589_nm_per_μm": 0, "efficiency_of_an_ideal_solar_cell_0.5_μm_thick_by_direct_absorption_percent": 0.6}, "structure": {"cell": {"a": 4.105, "b": 6.464, "c": 7.465}, "sites": [["U", "2c", 0, 0.4569, 0.25], ["Nb", "2a", 0.9174, 0, 0], ["O", "2a", 0.4877, 0, 0], ["O", "2c", 0, 0.0857, 0.25], ["O", "2d", 0.5, 0.4512, 0.25], ["O", "4e", 0.0104, 0.304, 0.5437]], "relaxed_in": "r²SCAN+U (U = 1 eV on uranium)", "starting_structure": "a calculated one from the Materials Project"}, "ground_state": {"method": "r²SCAN+U", "program": "dft", "energy_above_hull_meV_per_atom": 0, "magnetic_order": "antiferromagnetic"}, "notes_on_the_results": {"notes": ["Every transition is moved up by 1.30 eV, which makes the least direct gap 3.11 eV, as in HSE06. That is also its band gap.", "The transition across r²SCAN+U's least direct gap is forbidden or nearly so: its Kane energy 2|p|²/m is under 0.01 eV. The first transition at that point whose mean Kane energy is 1 eV or more lies 1.45 eV higher.", "Direct absorption that is under 1 per μm, but can still matter in a thick piece, begins at the least direct gap of 3.11 eV.", "Some polarisation reaches 1 per μm at 3.65 eV, and at 4.15 eV all of them do, a spread of 0.50 eV. By axis, it is first reached at 4.15 eV along a, 3.74 eV along b and 3.65 eV along c. In between, the strongest absorption falls back to 1.2 per μm, at 3.88 eV.", "Up to 10 eV, the mean ε₂, smoothed by 0.1 eV, has a peak of 7.2 at 7.2 eV.", "Sunlight (AM1.5G) offers 1.3 mA/cm² above the band gap of 3.11 eV, of which a film 500 nm thick on a mirror, with no reflection at its front, absorbs 0.3. With only the radiative loss of a perfect absorber with that gap, a film's efficiency would be 0.6%."]}, "run_times": {"this_property": ["HSE06 single point with band energies, 2 runs (28 atoms, 24 k-points, bands at 4 k-points, spin-polarised): 5.5 to 9.0 min each on 16 vCPUs.", "PBEsol+U single point, 2 runs (28 atoms, 8 k-points, spin-polarised): 37 to 43 s each on 4 vCPUs (Intel Xeon).", "PBEsol+U search for the lowest filling of the orbitals (28 atoms, 8 k-points, spin-polarised, light settings): 3.8 min on 4 vCPUs (Intel Xeon).", "r²SCAN+U single point with independent-particle optics, 2 runs (28 atoms, 120 k-points, spin-polarised): 1.9 min (1 k-point for the optics, 108 empty bands) and 18 min (153 empty bands, k·p interpolation between the k-points) on 16 vCPUs.", "Together these used 9.6 vCPU-hours."]}}